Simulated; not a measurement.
{"formula": "CsBaCrCl6", "space_group": "P312", "property": "relaxed structure and formation energy", "method": {"name": "r²SCAN+U+rVV10 (U = 1 eV on Cr)", "program": "dft", "known_error": "On oxides and halides with a U in our tests, it missed measured formation enthalpies by 0.03 eV per atom and volumes by 2% on average. Its competing phases and elements may have used any of our builds. Put on one zero, their energies agreed within 0.13 meV per atom in nine of ten, but about one magnetic run in fifty ended in another state."}, "notes": ["A learned potential took the relaxation's first steps, and DFT finished it. No distortion of lower symmetry was looked for, except any that an order of spins or orbitals brings, so the crystal may be unstable against one.", "The hull is built from a list of measured and predicted phases of these elements, in the same method. Most of those were relaxed by a learned potential and then loosely by DFT, which in a few left the potential's cell as it was.", "The energies of the metals with a U, and of O₂, F₂ and Cl₂, each have a shift that is fitted to measured formation enthalpies.", "The formation energy is relative to bcc Cs, bcc Ba, Cr's fitted energy and Cl₂'s fitted energy.", "Our list of phases has no other structure of this formula, so none was compared.", "In our tests on five chlorides and bromides, the gap in r²SCAN with a U was up to 1.5 eV too narrow.", "r²SCAN+U+rVV10 can choose the wrong magnetic order, or give one to a crystal that really has none."], "caution": "Some of these results are doubtful; see the notes after them.", "structure": {"cell": {"a": 7.262, "c": 6.954}, "sites": [["Cs", "1a", 0, 0, 0], ["Ba", "1d", "1/3", "2/3", 0.5], ["Cr", "1f", "2/3", "1/3", 0.5], ["Cl", "6l", 0.4037, 0.0686, 0.701]], "relaxed_in": "r²SCAN+U+rVV10 (U = 1 eV on Cr)", "before_relaxation": {"source": "a calculated one from the Alexandria database", "space_group": "P312", "cell": {"a": 7.333, "c": 7.279}, "sites": [["Cs", "1a", 0, 0, 0], ["Ba", "1d", "1/3", "2/3", 0.5], ["Cr", "1f", "2/3", "1/3", 0.5], ["Cl", "6l", 0.4051, 0.07, 0.693]]}}, "values": {"formation_energy_eV_per_atom": -2.05, "energy_above_hull_meV_per_atom": 126, "band_gap_eV": 3.08, "gap_is_direct": false, "least_direct_gap_eV": 3.11, "density_g_per_cm3": 2.8, "volume_Å3_per_atom": 35.28, "magnetic_order": "ferromagnetic", "kind_of_order_is_decided_in_this_method": false, "net_moment_μB_per_formula_unit": 3.0, "dimensions_of_bonding": 3, "is_polar": false, "nearest_neighbours_Å": {"Cr–Cl": 2.37, "Ba–Cl": 3.04, "Cs–Cl": 3.42}, "neighbours": {"Cs": "6 Cl at 3.42 Å [CsCl₆ octahedron, angles 84 to 104°]", "Ba": "6 Cl at 3.04 Å", "Cr": "6 Cl at 2.37 Å [CrCl₆ octahedron]", "Cl": "1 Cr at 2.37 Å, 1 Ba at 3.04 Å and 1 Cs at 3.42 Å"}, "lowest_mixture_of_other_formulas": [{"formula": "Cs3Cr2Cl9", "space_group": "P6_3/mmc", "share_of_atoms": 0.518, "formation_energy_eV_per_atom": -1.889, "structure_is_from": "the Materials Project"}, {"formula": "BaCl2", "space_group": "Pnma", "share_of_atoms": 0.333, "formation_energy_eV_per_atom": -2.955, "structure_is_from": "the Materials Project"}, {"formula": "CrCl3", "space_group": "R-3", "share_of_atoms": 0.148, "formation_energy_eV_per_atom": -1.428, "structure_is_from": "the Materials Project"}], "energy_above_that_mixture_meV_per_atom": 126}, "notes_on_the_results": {"notes": ["Another state ties with parallel spins, which are shown by convention.", "The lowest orders that were compared lie within 1 meV per magnetic atom of each other, so in this method the crystal would order only below about 10 K, if at all, unless other pairs of spins couple more strongly.", "Through its 6 Cl, Ba shares edges with 3 Cr. Through its 6 Cl, Cr shares edges with 3 Ba. That count leaves out Cs.", "The magnetic order is undecided, since the lowest states are too close to rank with confidence.", "The gap depends on the order: in r²SCAN+U+rVV10 and on the same k-points, another state, with opposed spins and no net moment, has a gap that is 0.09 eV wider.", "Occupations of the d shells' natural orbitals, out of 1 for each spin, with U = 1 eV on Cr: Cr, majority 0.98 × 3, 0.36 × 2 and minority 0.25 × 2, 0.08 × 3.", "The band gap is indirect, from H to a point near k = (0.67, −0.33, 0.17). Both edges of the gap belong to the majority spin. The least direct gap within one spin lies at L. Here k is in the reciprocal axes of the conventional cell."]}, "run_times": {"relaxation_and_ground_state": ["The learned potential PET-OMat, first guess at the structure, which DFT may not use (9 atoms): 11 s on 4 vCPUs (Intel Xeon).", "r²SCAN+U+rVV10 single point, 7 runs: from 10 s (9 atoms, 3×3×3 k-mesh, light settings) to 31 s (18 atoms, 12 k-points, spin-polarised, light settings) on 4 vCPUs (Intel Xeon), summing to 2.5 min.", "r²SCAN+U+rVV10 relaxation, 3 runs (spin-polarised): from 12 s (9 atoms, 150 k-points, 2 steps) to 27 s (18 atoms, 75 k-points, 2 steps) on 16 vCPUs (Intel Xeon), summing to 54 s.", "r²SCAN+U+rVV10 single point with band energies, 2 runs (9 atoms, 150 k-points, spin-polarised): 17 s (bands at 20 k-points) and 18 s (bands at 36 k-points) on 16 vCPUs (Intel Xeon).", "Together these used 34 vCPU-minutes."]}}